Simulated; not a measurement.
{"property": "hyperfine couplings of a paramagnetic defect, as ESR and ENDOR would see them", "host": "β-Ga₂O₃", "formula": "Ga2O3", "defect": "Hg on a site of Ga", "symbol": "Hg_Ga", "charge": 0, "spin_S": "1/2", "lies_on": "site 2 of Ga's 2 kinds (6 O at a mean 2.00 Å in the crystal)", "method": "Every coupling is calculated by DFT, and not measured, in the plane-wave PAW program VASP 6.6.1 (a patched build), with the tensors as in Szász, Hornos, Marsman and Gali (Phys. Rev. B 88, 075202). Each is under its method's name: the screened hybrid HSE06; DD-PBE0, an unscreened hybrid with a share of 1/ε∞ = 0.265 of exact exchange (with ε∞ from r²SCAN in our DFT code); the meta-GGA r²SCAN; or the GGA PBEsol. With less exact exchange a trapped carrier tends to spread further. The cell has 170 sites, on r²SCAN's lattice from our DFT code, with the Γ point alone, a cutoff of 405 eV and the PAW files Ga_d_GW, Hg and O. The starting structure and the spin came from an earlier search over sites, shapes and spins, in r²SCAN and HSE06 in our DFT code. HSE06 relaxed it at that spin, aiming at forces under 0.05 eV/Å. Each method was then made self-consistent at that one structure and spin, from HSE06's orbitals. The contact term includes VASP's perturbative term for the core's polarisation at O, which VASP finds with a GGA's potential in every method. It leaves out the frozen core's polarisation at Ga and Hg. The calculation is scalar-relativistic, with no spin–orbit coupling, and so has no g shift and no orbital term. It has no vibrations either. Nuclear spins, moments and abundances are from EasySpin's table, after Stone (IAEA INDC(NDS)-0658 and 0650).", "lab_check": "For nuclei other than transition-metal guests' own, the method passed its check against 73 measured couplings of 45 centres: HSE06's median error in a coupling's size was 7%, with 65 within 30%. DD-PBE0's was 7%, r²SCAN's 10% and PBEsol's 19%. HSE06's median error in 16 measured quadrupole couplings' sizes was 8%, and 58 of 71 centres had the point group of their source's model. Signs weren't checked, and many of the measured values were read from abstracts or from others' tables. Another 8 measured centres have no finished calculation.", "known_error": "In tests in HSE06 on a few centres, the largest coupling of the atom with the most spin changed by up to 7% in a cell twice as large (5 centres, in SiC, AlN, Si₃N₄ and HfO₂), by up to 3% with a higher cutoff and finer grids (9 centres), and by under 1% when relaxed further (10). In the first two of those tests, weaker couplings changed by up to 11% and 6%. All of those were at the Γ point. For five more centres in smaller cells of InGaZnO₄, In₂O₃ and ZnO, three of them at a mean-value point, the higher cutoff and finer grids changed none by over 4%. In narrower gaps the spin reaches further, and the errors are larger: for Se⁺ in Si, in PBEsol, 512 sites on a mesh changed the nearest Si's coupling by about 20%, and a weaker one by over a factor of two. Each PAW file was tested on a few small radicals or free ions, against all-electron X2C in PySCF in the same functional, with the coupling's operator by our own code. Each isotope below has VASP's error in a for the worst test with s-like spin, and for the worst with pure p or d spin, whose a comes from polarisation alone, where there was such a test. Those errors are percentages of the all-electron HSE06 value, and a positive one lies on the side away from zero. With p or d spin, much of r²SCAN's and PBEsol's difference from HSE06 in a is this error in the core's treatment, so b and the atoms' spins compare the functionals more fairly. The field gradients weren't tested in that way. Quadrupole couplings of B, Zn, Ga, Ge and In may be somewhat off. Searching 47 defects again, with three times the random moves, found a state that was over 0.1 eV lower at 5 of their 154 stable charges (3%), all in oxides.", "definitions": "Couplings are for H = S·A·I, with the state's whole spin S, and include the sign of the isotope's magnetic moment. The isotropic part a is the contact term. The axial part b is half of the dipolar principal value of largest size, so an axial tensor has a + 2b along its axis and a − b across it. At g = 2, 28.0 MHz splits a line by 1 mT. Vzz is the electric field gradient's principal value of largest size, and η is |Vxx − Vyy|/|Vzz|. In the methods other than HSE06, b and Vzz are from the principal values whose axes lie nearest to HSE06's. An atom's spin is the net spin, in electrons, of all the space that is nearer to it than to any other atom, so a vacancy's is shared among its neighbours. The parts by angular momentum are those within its PAW sphere, which misses much of a diffuse orbital and can take in some of a neighbour's. Places are in Å from the defect's middle. They and the axes are in the Cartesian frame of the primitive cell below. A small v is a vacancy.", "notes": ["The a of Hg is rough here, as it leaves out the core's polarisation. VASP's term for that is 29% of it in HSE06, 29% of it in DD-PBE0, 38% of it in r²SCAN and 66% of it in PBEsol."], "structure_in_HSE06": {"in_words": "One Hg lies on a 6-fold site of Ga, with 6 O at 2.10 to 2.40 Å.", "atoms_as_element_x_y_z_spin": ["Hg 0.00 0.00 0.00 0.26", "O -2.06 -0.02 -0.36 0.13", "O 0.44 -1.73 -1.18 0.23", "O 2.01 -0.03 0.78 0.21", "O -0.12 1.64 1.50 0.14", "O 0.53 1.82 -1.26 -0.01", "O -0.11 -1.79 1.60 -0.01"]}, "spin_on_all_atoms_by_element": {"HSE06": {"Ga": 0.0, "Hg": 0.26, "O": 0.74}, "DD-PBE0": {"Ga": 0.0, "Hg": 0.26, "O": 0.74}, "r²SCAN": {"Ga": 0.0, "Hg": 0.25, "O": 0.75}, "PBEsol": {"Ga": 0.01, "Hg": 0.25, "O": 0.74}}, "isotopes": {"¹⁹⁹Hg": {"I": "1/2", "γ/2π_MHz/T": 7.712, "natural_abundance_percent": 16.87, "tests_on_radicals": {"with s-like spin": {"all_electron_a_in_HSE06_MHz": 6331, "VASP's_error_percent": {"HSE06": 7, "r²SCAN": 8, "PBEsol": 13}}, "VASP's_error_in_b_in_HSE06_percent": 9}}, "¹⁷O": {"I": "5/2", "γ/2π_MHz/T": -5.774, "Q_barn": -0.0256, "natural_abundance_percent": 0.038, "tests_on_radicals": {"with s-like spin": {"all_electron_a_in_HSE06_MHz": -275, "VASP's_error_percent": {"HSE06": 3, "r²SCAN": 15, "PBEsol": 6}}, "with pure p spin": {"all_electron_a_in_HSE06_MHz": -58.8, "VASP's_error_percent": {"HSE06": 5, "r²SCAN": 69, "PBEsol": 19}}, "VASP's_error_in_b_in_HSE06_percent": 2}}, "⁶⁹Ga": {"I": "3/2", "γ/2π_MHz/T": 10.248, "Q_barn": 0.171, "natural_abundance_percent": 60.108, "tests_on_radicals": {"with s-like spin": {"all_electron_a_in_HSE06_MHz": 1783, "VASP's_error_percent": {"HSE06": -1, "r²SCAN": -3, "PBEsol": 0}}, "with pure p spin": {"all_electron_a_in_HSE06_MHz": -310, "VASP's_error_percent": {"HSE06": 22, "r²SCAN": 31, "PBEsol": 5}}, "VASP's_error_in_b_in_HSE06_percent": -2}}}, "about_the_shells": "No symmetry was imposed on the runs. The approximate point group has those of the crystal's operations that keep the nearby atoms within 0.07 Å (0.2 Å in a flexible network, if its bonds match), and the main spins and their couplings within 15%, in HSE06 or on a mesh if one was run. Spins and tensors are averaged over it, since the supercell and its k-point often have less symmetry than the defect. Where they split like nuclei by more than that, the group found is too low. A shell is the nuclei of one element that lie about as far from the defect's middle and whose principal values match within about 5% of the largest, by symmetry or by chance. Its values are their mean, and its place, neighbours and axis are those of one of them. Only the defect's own atoms, those with the most spin and the most strongly coupled are given, and none that lies nearly as close to the defect's image in the next cell. The values are for one frozen structure, whose spin can be gathered on fewer atoms than ESR finds. A real centre that hops or tunnels between like distortions shows their average, and one on another of the host's sites may differ.", "approximate_point_group": "C1", "shells": [{"nucleus": "¹⁹⁹Hg", "count": 1, "role": "the defect's own and the one with the most spin in HSE06", "place_Å": "0.00 0.00 0.00", "neighbours": "6 O at 2.10 to 2.40 Å", "spin_on_each_atom": {"HSE06": 0.259, "DD-PBE0": 0.262, "r²SCAN": 0.253, "PBEsol": 0.249}, "spin_in_its_sphere_in_HSE06": {"s": -0.029, "p": -0.019, "d": 0.29}, "isotropic_a_MHz": {"HSE06": -1972, "DD-PBE0": -2022, "r²SCAN": -1417, "PBEsol": -761}, "axial_b_MHz": {"HSE06": -156, "DD-PBE0": -157, "r²SCAN": -150, "PBEsol": -148}, "principal_values_in_HSE06_MHz": [-2283, -1848, -1784], "axis_of_b_in_HSE06": "-0.20 -0.62 0.76"}, {"nucleus": "¹⁷O", "count": 1, "place_Å": "0.44 -1.73 -1.18", "from_the_nearest_atom_with_the_most_spin_Å": 2.14, "neighbours": "2 Ga at 1.84 to 1.95 Å and 1 Hg at 2.14 Å", "spin_on_each_atom": {"HSE06": 0.233, "DD-PBE0": 0.234, "r²SCAN": 0.213, "PBEsol": 0.193}, "spin_in_its_sphere_in_HSE06": {"s": 0.007, "p": 0.205}, "isotropic_a_MHz": {"HSE06": -42.8, "DD-PBE0": -43.7, "r²SCAN": -49.4, "PBEsol": -28.2}, "core's_part_of_a_in_HSE06_MHz": 33.6, "axial_b_MHz": {"HSE06": -39.3, "DD-PBE0": -39.7, "r²SCAN": -35.4, "PBEsol": -30.8}, "principal_values_in_HSE06_MHz": [-121, -3.77, -3.26], "axis_of_b_in_HSE06": "-0.31 0.84 0.46", "quadrupole_coupling_eQVzz/h_MHz": {"HSE06": 6.87, "DD-PBE0": 6.88, "r²SCAN": 6.47, "PBEsol": 6.33}, "η_in_HSE06": 0.54}, {"nucleus": "¹⁷O", "count": 1, "place_Å": "2.01 -0.03 0.78", "from_the_nearest_atom_with_the_most_spin_Å": 2.15, "neighbours": "3 Ga at 1.88 to 2.13 Å and 1 Hg at 2.15 Å", "spin_on_each_atom": {"HSE06": 0.207, "DD-PBE0": 0.208, "r²SCAN": 0.201, "PBEsol": 0.193}, "spin_in_its_sphere_in_HSE06": {"s": 0.007, "p": 0.183}, "isotropic_a_MHz": {"HSE06": -47.1, "DD-PBE0": -47.9, "r²SCAN": -54.0, "PBEsol": -34.9}, "core's_part_of_a_in_HSE06_MHz": 30.4, "axial_b_MHz": {"HSE06": -35.3, "DD-PBE0": -35.6, "r²SCAN": -33.6, "PBEsol": -31.1}, "principal_values_in_HSE06_MHz": [-118, -11.8, -11.7], "axis_of_b_in_HSE06": "0.87 0.00 0.48", "quadrupole_coupling_eQVzz/h_MHz": {"HSE06": 3.23, "DD-PBE0": 3.23, "r²SCAN": 3.01, "PBEsol": 2.95}, "η_in_HSE06": 0.83}, {"nucleus": "¹⁷O", "count": 1, "place_Å": "-2.06 -0.02 -0.36", "from_the_nearest_atom_with_the_most_spin_Å": 2.1, "neighbours": "2 Ga at 1.82 Å and 1 Hg at 2.10 Å", "spin_on_each_atom": {"HSE06": 0.132, "DD-PBE0": 0.132, "r²SCAN": 0.135, "PBEsol": 0.132}, "spin_in_its_sphere_in_HSE06": {"s": 0.008, "p": 0.115}, "isotropic_a_MHz": {"HSE06": -64.4, "DD-PBE0": -65.1, "r²SCAN": -69.2, "PBEsol": -57.3}, "core's_part_of_a_in_HSE06_MHz": 18.1, "axial_b_MHz": {"HSE06": -22.4, "DD-PBE0": -22.4, "r²SCAN": -22.4, "PBEsol": -21.0}, "principal_values_in_HSE06_MHz": [-109, -42.2, -41.8], "axis_of_b_in_HSE06": "1.00 -0.02 0.05", "quadrupole_coupling_eQVzz/h_MHz": {"HSE06": 8.15, "DD-PBE0": 8.13, "r²SCAN": 8.02, "PBEsol": 8.06}, "η_in_HSE06": 0.38}, {"nucleus": "¹⁷O", "count": 1, "place_Å": "-0.12 1.64 1.50", "from_the_nearest_atom_with_the_most_spin_Å": 2.23, "neighbours": "3 Ga at 1.87 to 2.10 Å and 1 Hg at 2.23 Å", "spin_on_each_atom": {"HSE06": 0.141, "DD-PBE0": 0.141, "r²SCAN": 0.14, "PBEsol": 0.135}, "spin_in_its_sphere_in_HSE06": {"s": 0.006, "p": 0.126}, "isotropic_a_MHz": {"HSE06": -40.5, "DD-PBE0": -41.2, "r²SCAN": -42.9, "PBEsol": -28.7}, "core's_part_of_a_in_HSE06_MHz": 20.7, "axial_b_MHz": {"HSE06": -24.4, "DD-PBE0": -24.3, "r²SCAN": -23.7, "PBEsol": -21.8}, "principal_values_in_HSE06_MHz": [-89.3, -16.2, -16.1], "axis_of_b_in_HSE06": "0.07 0.78 0.62", "quadrupole_coupling_eQVzz/h_MHz": {"HSE06": -2.44, "DD-PBE0": -2.43, "r²SCAN": -2.31, "PBEsol": -2.28}, "η_in_HSE06": 0.69}, {"nucleus": "⁶⁹Ga", "count": 1, "place_Å": "1.76 1.53 2.17", "from_the_nearest_atom_with_the_most_spin_Å": 3.19, "neighbours": "6 O at 1.92 to 2.10 Å", "spin_on_each_atom": {"HSE06": -0.003, "DD-PBE0": -0.003, "r²SCAN": -0.003, "PBEsol": -0.002}, "spin_in_its_sphere_in_HSE06": {"s": -0.002, "p": -0.002}, "isotropic_a_MHz": {"HSE06": -30.4, "DD-PBE0": -30.4, "r²SCAN": -31.2, "PBEsol": -26.8}, "axial_b_MHz": {"HSE06": -0.18, "DD-PBE0": -0.17, "r²SCAN": -0.19, "PBEsol": -0.3}, "principal_values_in_HSE06_MHz": [-30.7, -30.4, -30.0], "quadrupole_coupling_eQVzz/h_MHz": {"HSE06": 14.1, "DD-PBE0": 14.2, "r²SCAN": 13.6, "PBEsol": 13.5}, "η_in_HSE06": 0.27}, {"nucleus": "⁶⁹Ga", "count": 1, "place_Å": "-0.11 -1.55 -2.93", "from_the_nearest_atom_with_the_most_spin_Å": 3.32, "neighbours": "4 O at 1.83 to 1.85 Å", "spin_on_each_atom": {"HSE06": 0.0, "DD-PBE0": 0.0, "r²SCAN": 0.0, "PBEsol": 0.001}, "spin_in_its_sphere_in_HSE06": {"s": -0.002, "p": -0.001, "d": 0.002}, "isotropic_a_MHz": {"HSE06": -28.3, "DD-PBE0": -28.5, "r²SCAN": -28.3, "PBEsol": -19.8}, "axial_b_MHz": {"HSE06": 1.54, "DD-PBE0": 1.54, "r²SCAN": 1.55, "PBEsol": 1.63}, "principal_values_in_HSE06_MHz": [-30.1, -29.6, -25.2], "axis_of_b_in_HSE06": "0.56 -0.58 0.59", "quadrupole_coupling_eQVzz/h_MHz": {"HSE06": 14.0, "DD-PBE0": 14.0, "r²SCAN": 13.8, "PBEsol": 14.0}, "η_in_HSE06": 0.51}, {"nucleus": "⁶⁹Ga", "count": 1, "place_Å": "0.01 -3.13 0.12", "from_the_nearest_atom_with_the_most_spin_Å": 3.13, "neighbours": "6 O at 1.94 to 2.04 Å", "spin_on_each_atom": {"HSE06": -0.001, "DD-PBE0": -0.001, "r²SCAN": -0.001, "PBEsol": 0.0}, "spin_in_its_sphere_in_HSE06": {"s": -0.001, "p": -0.002, "d": 0.001}, "isotropic_a_MHz": {"HSE06": -23.1, "DD-PBE0": -23.2, "r²SCAN": -22.2, "PBEsol": -16.9}, "axial_b_MHz": {"HSE06": -0.3, "DD-PBE0": -0.29, "r²SCAN": -0.32, "PBEsol": -0.45}, "principal_values_in_HSE06_MHz": [-23.7, -22.8, -22.8], "axis_of_b_in_HSE06": "0.96 -0.04 0.27", "quadrupole_coupling_eQVzz/h_MHz": {"HSE06": -6.69, "DD-PBE0": -6.76, "r²SCAN": -6.16, "PBEsol": -5.85}, "η_in_HSE06": 0.58}], "agreement_between_methods": {"about": "Each is against HSE06. The overlap is 1 − Σ|s − s′|/Σ(|s| + |s′|) over all atoms, and is 1 where their spins are the same. The counts and the mean are over the shells above that have a principal value of 5 MHz or more in HSE06, and the mean is of the changes' sizes, in the principal value whose axis lies nearest to that of HSE06's largest. DD-PBE0 has nearly HSE06's share of exact exchange in this host, so their agreement is little test.", "DD-PBE0": {"overlap_of_the_atoms'_spins": 1.0, "shells_with_the_same_sign_of_a": "8 of 8", "same_strongest_shell": true, "mean_change_in_the_largest_principal_value_percent": 1}, "r²SCAN": {"overlap_of_the_atoms'_spins": 0.97, "shells_with_the_same_sign_of_a": "8 of 8", "same_strongest_shell": true, "mean_change_in_the_largest_principal_value_percent": 5}, "PBEsol": {"overlap_of_the_atoms'_spins": 0.93, "shells_with_the_same_sign_of_a": "8 of 8", "same_strongest_shell": true, "mean_change_in_the_largest_principal_value_percent": 24}}, "host_crystal": {"space_group": "C2/m", "primitive_cell_Å": ["0.0000 3.0398 0.0000", "-1.3888 0.0000 5.6410", "6.1283 -1.5199 0.0022"], "supercell_matrix": [[-2, -2, -1], [-4, 1, 0], [1, -1, -2]], "nearest_image_Å": 12.6}, "run_times": ["a rough start in PBEsol or PBEsol+U, an HSE06 relaxation, and the couplings in HSE06 and then in the three other methods, in VASP (170 atoms): 15,395 s on 32 vCPUs (AMD EPYC)."]}